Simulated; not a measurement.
{"formula": "ZnNiSi2O6", "space_group": "C2/c", "property": "refractive index and optical absorption", "method": {"name": "r²SCAN+U by independent particles, moved to HSE06's gap, without excitons, local fields, phonons or spin–orbit coupling", "program": "dft", "known_error": "We have no test on magnets, and in our tests on 54 other crystals with direct gaps over 1.2 eV, it missed the refractive index measured below the gap by 3% on average."}, "notes": ["In a magnet one shift for all transitions is crude, and those within an ion's own shell, which colour many such crystals, are missing.", "The onsets share the error of HSE06's gap. In our tests on 44 magnetic insulators of 3d metals, HSE06 missed the measured gap, mostly an edge of absorption, by 0.7 eV on average, and was usually too wide.", "The remaining notes are on the crystal's structure and ground state.", "In our tests on oxides of divalent Mn or Ni, the gap in r²SCAN with a U was mostly too narrow, by up to 1.8 eV.", "r²SCAN+U can choose the wrong magnetic order, or give one to a crystal that really has none."], "structure": {"cell": {"a": 9.667, "b": 9.022, "c": 5.269, "beta": 110.45}, "sites": [["Zn", "4e", 0, 0.239, 0.25], ["Ni", "4e", 0, 0.9031, 0.25], ["Si", "8f", 0.1967, 0.4141, 0.7352], ["O", "8f", 0.1204, 0.2562, 0.6277], ["O", "8f", 0.1231, 0.0835, 0.1491], ["O", "8f", 0.1421, 0.4715, 0.9782]], "relaxed_in": "r²SCAN+U (U = 2.4 eV on Ni)", "starting_structure": "a calculated one from the Materials Project"}, "values": {"refractive_index_at_long_wavelengths": 1.73, "electronic_permittivity": 2.99, "refractive_index_at_589_nm": 1.75, "refractive_index_at_589_nm_by_polarisation": {"at 9° from a": 1.73, "along b": 1.74, "nearly perpendicular to the ab plane": 1.77}, "birefringence_at_long_wavelengths": 0.04, "birefringence_at_589_nm": 0.041, "abbe_number": 58, "onset_of_direct_absorption_at_1_per_μm_eV": 5.69, "onset_above_band_gap_eV": 0.4, "onset_of_direct_absorption_at_10_per_μm_eV": 6.17, "direct_absorption_at_589_nm_per_μm": 0, "efficiency_of_an_ideal_solar_cell_0.5_μm_thick_by_direct_absorption_percent": 0.0}, "ground_state": {"method": "r²SCAN+U", "program": "dft", "energy_above_hull_meV_per_atom": 11, "magnetic_order": "antiferromagnetic"}, "notes_on_the_results": {"notes": ["Every transition is moved up by 1.13 eV, which makes the least direct gap 5.29 eV, as in HSE06. That is also its band gap.", "The transition across r²SCAN+U's least direct gap is forbidden or nearly so: its Kane energy 2|p|²/m is under 0.01 eV. The first transition at that point whose mean Kane energy is 1 eV or more lies 0.89 eV higher.", "Direct absorption that is under 1 per μm, but can still matter in a thick piece, begins at the least direct gap of 5.29 eV.", "Some polarisation reaches 1 per μm at 5.68 eV, and at 5.88 eV all of them do, a spread of 0.19 eV. The first polarisation lies at 6° from a and the last along b, 90° apart. In between, the strongest absorption falls back to 1.2 per μm, at 5.84 eV.", "Up to 12 eV, the mean ε₂, smoothed, has peaks of 0.85 at 6.5 eV, 1.5 at 8.1 eV and 3.0 at 11.0 eV."]}, "run_times": {"this_property": ["HSE06 single point with band energies (40 atoms, 12 k-points, bands at 9 k-points, spin-polarised): 81 s on 16 vCPUs (AMD EPYC).", "r²SCAN+U single point with independent-particle optics, 2 runs (40 atoms, 84 k-points, spin-polarised): 62 s (1 k-point for the optics, 83 empty bands) and 48 min (122 empty bands) on 16 vCPUs (AMD EPYC).", "Together these used 14 vCPU-hours."]}}